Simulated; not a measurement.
{"formula": "Cs2LiPuI6", "space_group": "C2/m", "property": "phonon spectrum", "method": {"name": "harmonic phonons by finite displacements in r²SCAN+rVV10", "program": "The DFT code for the forces and phonopy 4.13 for the interpolation, with our own scripts for the force constants and sums", "known_error": "In our tests of r²SCAN on magnetic insulators, mostly with a U, the highest optical frequency at Γ, without any longitudinal shift, was typically 1% from the measured one and at worst 35% (17 crystals), and the entropy, which lacks the spins' part, up to 22% too low (4)."}, "notes": ["The force constants are from frozen waves at 6 distinct wavevectors, on a superlattice that is at least 14 Å across.", "The LO–TO splitting is from Born charges and ε∞ found by perturbation theory with PBEsol+U, on the crystal as relaxed in PBEsol+U, with a U of 4 eV on Pu, so the longitudinal modes and the highest frequency are less sure than the rest.", "The optical frequencies at Γ are without the shift of the longitudinal modes.", "The sums over the modes are given whether or not the crystal survives to each temperature, and leave out anharmonicity, thermal expansion and the spins' part.", "An instability between the calculated wavevectors could be missed, as could a weak one to a uniform strain.", "The Debye temperature is that of a Debye spectrum with the same mean frequency, and can lie far from the usual one, which rests on the sound waves.", "The dispersion's lines are in the reciprocal axes of the conventional cell, and run from Γ up to the wave that doubles the primitive cell. A point with * is interpolated, which is least sure for the lowest branches, and can make a real mode imaginary. At ζ = 0 the longitudinal modes have their shift for that direction.", "Wavevectors q are in the reciprocal axes of the conventional cell.", "The vibrations are calculated without spin–orbit coupling, which can shift them with such heavy atoms.", "We haven't tested the vibrations of any compound of Np, Pu, Am or Cm against measurement.", "The remaining notes are on the crystal's structure and ground state.", "A partly filled 5f shell has several states in r²SCAN, and a calculation can end in one that is up to 0.1 eV per atom above the lowest, with another gap and another ranking of the magnetic orders. An order of the 5f electrons can distort a crystal far more here than it really does: in our tests it strained a cubic one by 3.5%.", "r²SCAN puts the filled 5f levels of plutonium too high and the empty ones too low, so the real gap may be much wider than r²SCAN's, as it was by 1.5 to 2 eV in our tests of three dioxides.", "With spin–orbit coupling a gap in r²SCAN+rVV10 is usually too narrow, so it needn't be nearer the real one than the gap without.", "r²SCAN+rVV10 can choose the wrong magnetic order, or give one to a crystal that really has none."], "caution": "Some of these results are doubtful; see the notes after them.", "values": {"has_imaginary_modes": null, "highest_frequency_cm-1": 284, "optical_frequencies_at_gamma_cm-1": [14, 24, 28, 35, 38, 39, 39, 41, 45, 46, 50, 51, 53, 60, 62, 65, 71, 77, 101, 102, 113, 116, 125, 128, 168, 190, 269], "highest_longitudinal_frequency_at_gamma_cm-1": 284, "frequencies_at_zone_boundary_cm-1": {"q = (1/2, 1/2, 0)": [6, 21, 24, 27, 27, 38, 38, 40, 42, 44, 45, 49, 51, 52, 52, 52, 58, 58, 62, 68, 74, 101, 111, 114, 118, 121, 122, 178, 194, 264], "q = (1, 0, 0)": [12, 21, 26, 28, 28, 36, 39, 40, 41, 41, 46, 48, 48, 51, 53, 55, 57, 58, 61, 69, 74, 101, 111, 113, 118, 121, 124, 167, 204, 263], "q = (0, 0, 1/2)": [14, 16, 16, 26, 29, 31, 32, 35, 38, 40, 40, 43, 46, 47, 50, 60, 61, 61, 63, 69, 84, 96, 99, 124, 124, 126, 147, 157, 185, 284], "q = (1/2, 1/2, 1/2)": [19, 22, 28, 30, 34, 36, 37, 40, 41, 42, 43, 46, 48, 49, 54, 54, 60, 60, 63, 65, 77, 98, 104, 119, 123, 131, 136, 162, 184, 268], "q = (1, 0, 1/2)": [22, 25, 26, 28, 35, 35, 37, 39, 41, 42, 44, 48, 48, 49, 55, 55, 56, 57, 63, 68, 78, 97, 105, 119, 125, 127, 138, 155, 191, 267]}, "dispersion_cm-1": {"(ζ, 0, 0)": {"ζ = 0": [0, 0, 0, 14, 24, 30, 35, 38, 39, 39, 41, 45, 50, 51, 53, 55, 60, 62, 66, 71, 77, 101, 102, 113, 119, 125, 128, 168, 204, 269], "ζ = 1/2*": [8, 14, 22, 25, 27, 30, 35, 39, 41, 41, 42, 45, 49, 52, 52, 54, 59, 60, 65, 69, 76, 101, 106, 113, 119, 123, 126, 167, 204, 266], "ζ = 1": [12, 21, 26, 28, 28, 36, 39, 40, 41, 41, 46, 48, 48, 51, 53, 55, 57, 58, 61, 69, 74, 101, 111, 113, 118, 121, 124, 167, 204, 263]}, "(0, ζ, 0)": {"ζ = 0": [0, 0, 0, 14, 24, 28, 35, 38, 39, 39, 45, 46, 46, 51, 53, 57, 60, 62, 65, 71, 77, 101, 102, 113, 116, 125, 128, 186, 190, 269], "ζ = 1/2*": [6, 23, 26, 27, 28, 35, 38, 40, 40, 45, 45, 47, 50, 52, 53, 54, 57, 59, 63, 66, 74, 103, 107, 115, 118, 120, 122, 182, 191, 264], "ζ = 1": [12, 21, 26, 28, 28, 36, 39, 40, 41, 41, 46, 48, 48, 51, 53, 55, 57, 58, 61, 69, 74, 101, 111, 113, 118, 121, 124, 167, 204, 263]}, "(0, 0, ζ)": {"ζ = 0": [0, 0, 0, 14, 24, 32, 35, 38, 39, 39, 41, 45, 47, 50, 52, 53, 60, 62, 65, 77, 79, 101, 102, 113, 116, 125, 147, 168, 191, 284], "ζ = 1/4*": [7, 7, 20, 23, 25, 32, 34, 36, 37, 39, 40, 42, 47, 47, 50, 58, 61, 62, 67, 69, 83, 98, 100, 119, 120, 124, 147, 163, 188, 284], "ζ = 1/2": [14, 16, 16, 26, 29, 31, 32, 35, 38, 40, 40, 43, 46, 47, 50, 60, 61, 61, 63, 69, 84, 96, 99, 124, 124, 126, 147, 157, 185, 284]}}, "density_of_states": {"bin_width_cm-1": 20, "percent_of_modes": [4, 24, 29, 12, 2, 9, 9, 1, 3, 3, 0, 0, 0, 3, 0]}, "mean_frequency_cm-1": 75, "mean_frequency_by_element_cm-1": {"Cs": 37, "Li": 200, "Pu": 82, "I": 66}, "debye_temperature_of_the_mean_frequency_K": 144, "widest_gap_cm-1": 58, "branch_groups": [{"branches": 21, "range_cm-1": [0, 84], "kinetic_energy_percent": {"I": 63, "Cs": 28}}, {"branches": 6, "range_cm-1": [96, 147], "kinetic_energy_percent": {"I": 75, "Pu": 20}}, {"branches": 2, "range_cm-1": [155, 205], "kinetic_energy_percent": {"Li": 83, "I": 11}}, {"branches": 1, "range_cm-1": [263, 284], "kinetic_energy_percent": {"Li": 98}}], "zero_point_energy_meV_per_atom": 14.0, "vibrational_free_energy_meV_per_atom": {"50 K": 10, "100 K": -2, "200 K": -43, "298 K": -96, "600 K": -303, "1000 K": -637}, "vibrational_entropy_J_per_K_mol_atoms": {"50 K": 16.8, "100 K": 30.6, "200 K": 46.7, "298 K": 56.4, "600 K": 73.7, "1000 K": 86.4}, "isochoric_heat_capacity_J_per_K_mol_atoms": {"50 K": 17.5, "100 K": 22.0, "200 K": 24.1, "298 K": 24.5, "600 K": 24.8, "1000 K": 24.9}, "isochoric_specific_heat_at_298_K_J_per_g_K": 0.192, "mean_on_site_force_constant_N_per_m": {"Cs": 12, "Li": 18, "Pu": 129, "I": 42}, "rms_displacement_along_one_axis_at_298_K_Å": null, "rms_displacement_along_one_axis_at_0_K_Å": null, "rms_displacement_by_axis_at_298_K_Å": null}, "structure": {"cell": {"a": 14.302, "b": 8.311, "c": 7.198, "beta": 94.5}, "sites": [["Cs", "4i", 0.3359, 0, 0.2573], ["Li", "2a", 0, 0, 0], ["Pu", "2c", 0, 0, 0.5], ["I", "4i", 0.1696, 0, 0.7902], ["I", "8j", 0.0862, 0.2551, 0.2569]], "relaxed_in": "r²SCAN+rVV10", "starting_structure": "a calculated one from the Alexandria database"}, "ground_state": {"method": "r²SCAN+rVV10", "program": "dft", "energy_above_hull_meV_per_atom": 0, "magnetic_order": "antiferromagnetic", "kind_of_order_is_decided_in_this_method": false}, "notes_on_the_results": {"notes": ["The mode of 6 cm⁻¹ at q = (1/2, 1/2, 0) is within the calculation's noise of zero, and so might be imaginary.", "The zone's boundary is listed only where a wave doubles the cell. The softest mode there has 70% of its kinetic energy on I and 24% on Pu, and moves the atoms mostly along c.", "A mode at Γ or on the zone's boundary is too soft, beside the calculation's noise, to be sure of its frequency or that it's real, so the displacements are unsettled and may be far off, and the sums at 50 to 200 K are less sure than the rest.", "The forces are those of its calculated antiferromagnetic order at 0 K.", "The remaining notes are on the crystal's structure and ground state.", "The crystal's relaxation began in space group P-3m1 with 10 atoms in the primitive cell, and didn't keep that symmetry.", "The ground state's moments on plutonium are the spins alone, without the orbital moments that spin–orbit coupling brings. The real moments on plutonium, and their order, may be quite different, or they may vanish.", "The magnetic order is undecided, since the lowest states are too close to rank with confidence.", "The ground state's band edges weren't searched for again with spin–orbit coupling, so its gap with that may be too wide."]}, "run_times": {"this_property": ["r²SCAN+rVV10 single point, 85 runs (spin-polarised): from 9.9 min (20 atoms, 32 k-points) to 77 min (40 atoms, 16 k-points) on 16 vCPUs, summing to 58 h.", "PBEsol+U single point, with its SCF unconverged (20 atoms, 18 k-points, spin-polarised): 7.9 min on 4 vCPUs (Intel Xeon).", "PBEsol+U single point (20 atoms, 18 k-points, spin-polarised): 2.5 min on 16 vCPUs (Intel Xeon).", "PBEsol+U single point, 3 runs (20 atoms, spin-polarised): from 44 s (12 k-points, light settings) to 85 s (18 k-points) on 4 vCPUs (Intel Xeon), summing to 3.0 min.", "PBEsol+U search for the lowest filling of the orbitals, 2 runs (20 atoms, 3 k-points, spin-polarised, light settings): 34 s to 2.6 min each on 4 vCPUs (Intel Xeon).", "PBEsol+U relaxation, 2 runs (20 atoms, spin-polarised): 2.2 min (48 k-points, 2 steps) and 4.5 min (18 k-points, 10 steps) on 16 vCPUs (Intel Xeon).", "PBEsol+U single point with band energies, 2 runs (20 atoms, 48 k-points, spin-polarised): 74 s (bands at 37 k-points) and 82 s (bands at 42 k-points) on 16 vCPUs (Intel Xeon).", "PBEsol+U DFPT permittivity and Born charges with their ground state (20 atoms, 24 k-points, 96-point k-mesh for the field's response in a reduced basis, spin-polarised): 26 min on 16 vCPUs (Intel Xeon).", "phonopy, phonon spectrum and thermal properties from given force constants (10 atoms): 3 s on 4 vCPUs (Intel Xeon).", "phonopy, phonon density of states from given force constants (10 atoms): 2 s on 4 vCPUs (Intel Xeon).", "phonopy, phonon dispersion from given force constants (10 atoms): 1 s on 4 vCPUs (Intel Xeon).", "Together these used 932 vCPU-hours."]}}